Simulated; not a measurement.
{"formula": "Rb2AlHF4", "space_group": "P4/mmm", "property": "refractive index and optical absorption", "method": {"name": "r²SCAN by independent particles, moved to HSE06's gap, without excitons, local fields, phonons or spin–orbit coupling", "program": "dft", "known_error": "In our tests on 54 crystals with direct gaps over 1.2 eV, it missed the refractive index measured below the gap by 3% on average, while Abbe numbers were about a quarter too high, and absorption near the edge was often only half the measured."}, "notes": ["The onsets rest on HSE06's gap, which is too narrow in such halides, and leave out excitons, which lower a real edge and so take back part of that error. In our tests on five, that gap lay from 1.5 eV under the measured edge of absorption to 0.3 above it.", "Coordinates of k are in the reciprocal axes of the conventional cell.", "The remaining notes are on the crystal's structure and ground state.", "The gap of a halide in r²SCAN is typically 25 to 35% too narrow, by our tests."], "values": {"refractive_index_at_long_wavelengths": 1.42, "electronic_permittivity": 2.02, "refractive_index_at_589_nm": 1.43, "refractive_index_at_589_nm_by_polarisation": {"across c": 1.42, "along c": 1.46}, "birefringence_at_long_wavelengths": 0.037, "birefringence_at_589_nm": 0.04, "abbe_number": 79, "onset_of_direct_absorption_at_1_per_μm_eV": 7.27, "onset_above_band_gap_eV": 0.7, "onset_of_direct_absorption_at_10_per_μm_eV": 7.77, "direct_absorption_at_589_nm_per_μm": 0, "efficiency_of_an_ideal_solar_cell_0.5_μm_thick_by_direct_absorption_percent": 0.0}, "structure": {"cell": {"a": 6.259, "c": 3.618}, "sites": [["Rb", "2e", 0, 0.5, 0.5], ["Al", "1a", 0, 0, 0], ["H", "1b", 0, 0, 0.5], ["F", "4j", 0.2029, 0.2029, 0]], "relaxed_in": "r²SCAN", "starting_structure": "a calculated one, made by putting other elements into a structure from the Materials Project or the Crystallography Open Database and relaxing it with the learned potential PET-OMat"}, "ground_state": {"method": "r²SCAN", "program": "dft", "energy_above_hull_meV_per_atom": 21, "magnetic_order": "none"}, "notes_on_the_results": {"notes": ["Every transition is moved up by 0.74 eV, which makes the least direct gap 7.26 eV, as in HSE06. The band gap in HSE06 is 6.57 eV, and without phonons nothing is absorbed between the two.", "The transition across r²SCAN's least direct gap, at a point near k = (0, 0, 0.23), is weak: its Kane energy 2|p|²/m is 0.89 eV, as a mean over polarisations (0.00 across c and 2.7 along c). The first transition at that point whose mean Kane energy is 1 eV or more lies 1.88 eV higher.", "Some polarisation reaches 1 per μm at 7.26 eV, and at 7.49 eV all of them do, a spread of 0.22 eV. By axis, it is first reached at 7.49 eV across c and 7.26 eV along c.", "Up to 14 eV, the mean ε₂, smoothed by 0.1 eV, has 5 peaks, of which the lowest in energy and the most prominent are 0.38 at 7.8 eV, 0.82 at 8.6 eV, 1.6 at 11.4 eV and 1.5 at 13.0 eV."]}, "run_times": {"this_property": ["HSE06 single point with band energies (8 atoms, 45 k-points, bands at 5 k-points): 11 s on 16 vCPUs (Intel Xeon).", "r²SCAN single point with independent-particle optics (8 atoms, 128 k-points, 59 bands, k·p interpolation between the k-points): 25 s on 4 vCPUs (Intel Xeon).", "r²SCAN single point with independent-particle optics (8 atoms, 128 k-points, 1 k-point for the optics, 22 empty bands): 9 s on 4 vCPUs (Intel Xeon).", "Together these used 5.2 vCPU-minutes."]}}